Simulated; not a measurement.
{"formula": "Ag2HgSiS4", "space_group": "Pmn2_1", "property": "point defect", "of": {"defect": "S on Si's site"}, "method": {"name": "HSE06 supercell at one k-point, with the atoms held where r²SCAN left them after a search in PBEsol, and corrected for its size", "program": "VASP 6.6.1, with our DFT code for the band gap and the permittivities, and pydefect 0.10.1 for the correction"}, "notes": ["Charges from +2 to −2 were calculated, in a supercell of 48 atoms whose images lie 9.7 Å apart. There, at one mean-value k-point, away from Γ, VASP relaxed 19 defect structures with PBEsol, and then, with r²SCAN, the best at each charge that the defect held. A relaxation stops, often at its first step in the second functional, once it is predicted to gain under 4 meV more in the first or 8 meV in the second, and that gain is counted. One that runs out of steps may have up to 50 meV left. The size correction (after Kumagai and Oba) uses a static permittivity of 9.7 to 16.7 by axis.", "VASP then ran HSE06 on four of the defect's structures and on the perfect cell, with the atoms held. Those are the states that were stable in r²SCAN or might become so, and the hybrid hasn't tested any other charge. The valence-band top is the perfect cell's highest level, moved by r²SCAN's step from its k-point to the true top, and the gap of 1.7 eV is HSE06's by our DFT code. These values leave out spin–orbit coupling, which hardly changes the ground state's gap.", "Only the nearest neighbours are listed, so longer bonds may be left out.", "The remaining notes are on the crystal's structure and ground state.", "r²SCAN puts Cu's and Ag's filled d levels too high, so such a compound's gap is typically 0.6 to 1.1 eV too narrow, and can close."], "caution": "Some of these results are doubtful; see the notes after them.", "values": {"host_band_gap_eV": 1.65, "stable_charges": null, "transition_levels": [{"charges": "+2/+1", "above_valence_band_eV": 0.51, "below_conduction_band_eV": 1.14}, {"charges": "+1/0", "above_valence_band_eV": 0.72, "below_conduction_band_eV": 0.94}, {"charges": "0/-2", "above_valence_band_eV": null, "below_conduction_band_eV": null}]}, "structure": {"cell": {"a": 7.665, "b": 7.04, "c": 6.636}, "sites": [["Ag", "4b", 0.2412, 0.1707, 0], ["Hg", "2a", 0, 0.3673, 0.4858], ["Si", "2a", 0, 0.6756, 0.9825], ["S", "2a", 0, 0.3913, 0.8726], ["S", "2a", 0, 0.6852, 0.3037], ["S", "4b", 0.2252, 0.827, 0.8778]], "relaxed_in": "r²SCAN", "starting_structure": "a guess, made by putting other elements into another crystal's structure, and relaxing or resizing it with learned potentials"}, "ground_state": {"method": "r²SCAN", "program": "our DFT code", "energy_above_hull_meV_per_atom": 0, "magnetic_order": "none"}, "notes_on_the_results": {"notes": ["As the Fermi level rises through the gap, the defect's charge seems to go from +2 to +1, then 0, then −2. (+2/+1) lies 0.51 eV above the valence-band top and 1.14 eV below the conduction-band bottom. (+1/0) lies 0.72 eV above the valence-band top and 0.94 eV below the conduction-band bottom. (0/−2) isn't settled: at a charge of −1, the search for a trapped hole found only one that has at most a quarter of its orbital on any one atom, and whose depth this method can't give. Such a carrier can still be a small polaron that one atom shares with its neighbours. By r²SCAN or r²SCAN+rVV10, with the self-interaction taken out, most that we examined had over two thirds of their orbital on seven atoms. Whatever that state's energy, the charges 0 and −2 cross 0.92 eV above the valence-band top and 0.74 eV below the conduction-band bottom. The charge of 0 may not be stable at all, since the state at a charge of −1 may lie lower.", "Counting from the valence-band top, the study from r²SCAN's energies, in the same gap, has (+2/+1) at 0.34 eV; (+1/0) at 0.65 eV; (0/−2) unsettled at 0.82 eV.", "At a charge of +2, it has 4 S at 2.02 to 2.08 Å, where Si had 4 S at 2.14 Å. At a charge of +1, with one unpaired electron and 54% of the atoms' spin on one S, it has 3 S at 2.04 to 2.16 Å, where Si had 4 S at 2.14 Å (of which 1 S is now 2.76 Å away). At a charge of 0, it has 3 S at 2.10 to 2.22 Å, where Si had 4 S at 2.14 Å (of which 1 S is now 2.68 Å away). At a charge of −2, it has 2 S at 2.05 to 2.10 Å, where Si had 4 S at 2.14 Å (of which 2 S are now 3.33 Å away), and lies 1.3 Å off the site, and 2 Hg atoms have moved 1.2 to 1.3 Å towards the defect's site.", "At a charge of 0, HSE06 leaves a force of 0.7 eV/Å, net of any in the perfect cell, on an atom, so that state might gain up to some tenths of an eV by relaxing.", "The charge +1 is stable by only 0.10 eV, which is within this method's error, so it may not be stable at all."], "on_the_method": {"known_error": "This sort of defect wasn't checked systematically, but donors' levels deeper than 0.1 eV were 0.3 eV from measured ones on average, and anion vacancies' 0.5 eV."}}, "run_times": {"this_property": ["Our DFT code, r²SCAN single point (16 atoms, 36 k-points): 14 s on 4 vCPUs (AMD EPYC).", "Our DFT code, HSE06 single point (16 atoms, 54 k-points): 2.8 min on 16 vCPUs (AMD EPYC).", "Our DFT code, r²SCAN single point with band energies (16 atoms, 54 k-points, bands at 4 k-points): 20 s on 4 vCPUs (AMD EPYC).", "Our DFT code, r²SCAN DFPT Γ-point phonons, permittivity and Born charges with their ground state (16 atoms, 72 k-points, 294-point k-mesh for the density and further k-points of its own for the field's response): 4.0 min on 16 vCPUs (AMD EPYC).", "Our DFT code, r²SCAN DFPT Γ-point phonons with their ground state (16 atoms, 250 k-points): 3.8 min on 16 vCPUs (AMD EPYC).", "pydefect, finite-size charge corrections, 25 runs: 2 to 4 s each on 4 vCPUs, summing to 60 s.", "Its runs, timed or not, include those on the perfect crystal, and the semilocal search for the defect's structures."]}}